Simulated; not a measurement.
{"formula": "HfOSe", "space_group": "P2_13", "property": "spin–orbit splittings at the band edges", "method": {"name": "r²SCAN with spin–orbit coupling", "program": "dft", "known_error": "In our tests on 11 semiconductors with no atom heavier than tellurium, r²SCAN's split-off energies were typically 5% under the measured ones (in Carrier and Wei, arXiv:cond-mat/0403409), while its gaps are usually too narrow, and its spin splittings have had only one test against measurement (Sakano et al., arXiv:1205.3005)."}, "notes": ["The bands, and so the gap, were made self-consistent with spin–orbit coupling, with no atom moved.", "Coordinates of k are in the reciprocal axes of the conventional cell.", "The remaining notes are on the crystal's structure and ground state.", "The gap in r²SCAN is typically 20 to 30% too narrow, by our tests.", "With spin–orbit coupling a gap in r²SCAN is usually too narrow, so it needn't be nearer the real one than the gap without."], "values": {"r²SCAN_gap_without_the_coupling_eV": 2.8, "r²SCAN_gap_with_the_coupling_eV": 2.6, "valence_top_at": "Γ", "conduction_bottom_at": "near k = (0.38, 0.38, 0.38)", "valence_split_off_energy_eV": 0.46, "valence_spin_splitting_meV": 0, "conduction_spin_splitting_meV": 87}, "structure": {"cell": {"a": 5.806}, "sites": [["Hf", "4a", 0.3269, 0.3269, 0.3269], ["O", "4a", 0.9002, 0.9002, 0.9002], ["Se", "4a", 0.5902, 0.5902, 0.5902]], "relaxed_in": "r²SCAN", "starting_structure": "a calculated one from the Alexandria database"}, "ground_state": {"method": "r²SCAN", "program": "dft", "energy_above_hull_meV_per_atom": 65, "magnetic_order": "none"}, "notes_on_the_results": {"notes": ["Without the coupling, the valence edge at Γ is a threefold level. With it, the edge there is fourfold, counting spins, and a twofold level lies 457 meV lower, which is the split-off energy.", "Without the coupling, the conduction edge isn't a threefold level that lies clear of the other bands, so it gets no split-off energy.", "Spins at the valence edge: the band's two branches lie within 1 meV of each other. At Γ the level is fourfold, or nearly, so no one linear coefficient describes it.", "Spins at the conduction edge: the band's two branches lie 87 meV apart. The edge is a valley away from the k-points at which time reversal makes them meet, so it has no linear coefficient."]}, "run_times": {"this_property": ["r²SCAN+SOC single point with band energies (12 atoms, 54 k-points, with a search for the band edges over many further k-points): 32 s on 16 vCPUs (AMD EPYC)."]}}